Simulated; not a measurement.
{"formula": "Ba8AgIn2", "space_group": "C2/m", "property": "a calculation that gave no result", "of": {"calculation": "the spins' linear response", "settings": {"transition": "Néel", "functional": "r2SCAN"}}, "method": {"name": "the spins' linear response, for the crystal as relaxed in r²SCAN", "program": "dft"}, "caution": "The crystal's structure or ground state is in some doubt; see the notes after the results.", "structure": {"cell": {"a": 21.34, "b": 6.003, "c": 8.318, "beta": 107.3}, "sites": [["Ba", "4i", 0.0997, 0, 0.438], ["Ba", "4i", 0.1613, 0, 0.9597], ["Ba", "4i", 0.2935, 0, 0.7006], ["Ba", "4i", 0.4705, 0, 0.2068], ["Ag", "2a", 0, 0, 0], ["In", "4i", 0.3155, 0, 0.2943]], "relaxed_in": "r²SCAN", "starting_structure": "a calculated one from the Alexandria database"}, "ground_state": {"method": "r²SCAN", "program": "dft", "energy_above_hull_meV_per_atom": 16, "magnetic_order": "antiferromagnetic"}, "notes_on_the_results": {"notes": ["The calculation in r²SCAN gave no ordering temperature. The response couldn't be completed, as happens where a moment dies on the finer mesh or the state is unstable, so there are no values.", "The remaining notes are on the crystal's structure and ground state.", "Only some starts reach its moments, and DFT often gives such a metal moments that the real one lacks, so this one's may not be real."]}, "run_times": {"this_calculation": ["r²SCAN single point (11 atoms, 36 k-points, spin-polarised, light settings): 49 s on 4 vCPUs (AMD EPYC).", "r²SCAN single point with exchange couplings, stopped by an error (11 atoms, 225 k-points, spin-polarised): 4.2 min on 32 vCPUs (AMD EPYC).", "Together these used 2.3 vCPU-hours."]}}